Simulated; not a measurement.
{"formula": "TaV2Al4", "space_group": "I4/mmm", "property": "relaxed structure and formation energy", "method": {"name": "r²SCAN", "program": "dft", "known_error": "On magnetic metals in our tests, it missed measured formation enthalpies by 0.08 eV per atom and volumes by 2% on average. Its competing phases and elements may have used any of our builds. Put on one zero, their energies agreed within 0.13 meV per atom in nine of ten, but about one magnetic run in fifty ended in another state."}, "notes": ["A learned potential took the relaxation's first steps, and DFT finished it. No distortion of lower symmetry was looked for, except any that an order of spins or orbitals brings, so the crystal may be unstable against one.", "In our tests the cohesive energies of 22 transition metals missed by 0.4 eV per atom on average, and a compound carries its elements' errors in proportion.", "The states at the Fermi level are averaged over about 0.1 eV.", "The formation energy is relative to bcc Ta, bcc V and fcc Al.", "Our list of phases has no other structure of this formula, so none was compared.", "r²SCAN can give a metal moments that are too large, or that the real one lacks, and can choose the wrong order."], "structure": {"cell": {"a": 6.461, "c": 5.094}, "sites": [["Ta", "2a", 0, 0, 0], ["V", "4d", 0, 0.5, 0.25], ["Al", "8h", 0.3019, 0.3019, 0]], "relaxed_in": "r²SCAN", "before_relaxation": {"source": "a calculated one from the Alexandria database", "space_group": "I4/mmm", "cell": {"a": 6.478, "c": 5.068}, "sites": [["Ta", "2a", 0, 0, 0], ["V", "4d", 0, 0.5, 0.25], ["Al", "8h", 0.3025, 0.3025, 0]]}}, "values": {"formation_energy_eV_per_atom": -0.313, "energy_above_hull_meV_per_atom": 42, "cohesive_energy_eV_per_atom": 4.84, "band_gap_eV": 0.0, "states_at_fermi_level_per_eV_per_atom": 0.56, "unenhanced_sommerfeld_coefficient_mJ_per_K2_per_mol_of_atoms": 1.32, "density_g_per_cm3": 6.1, "volume_Å3_per_atom": 15.19, "magnetic_order": "antiferromagnetic", "kind_of_order_is_decided_in_this_method": true, "net_moment_μB_per_formula_unit": 0.0, "formation_energy_with_spin_orbit_eV_per_atom": -0.311, "band_gap_with_spin_orbit_eV": 0.0, "states_at_fermi_level_with_spin_orbit_per_eV_per_atom": 0.57, "dimensions_of_bonding": 3, "is_polar": false, "nearest_neighbours_Å": {"V–V": 2.55, "Al–Al": 2.56, "Ta–Al": 2.76}, "neighbours": {"Ta": "12 Al (4 at 2.76 and 8 at 3.12 Å) and 8 V at 3.47 Å", "V": "2 V at 2.55 Å, 8 Al at 2.66 Å and 4 Ta at 3.47 Å", "Al": "4 Al (2 at 2.56 and 2 at 2.72 Å), 4 V at 2.66 Å and 3 Ta (1 at 2.76 and 2 at 3.12 Å)"}, "lowest_mixture_of_other_formulas": [{"formula": "TaAl3", "space_group": "I4/mmm", "share_of_atoms": 0.429, "formation_energy_eV_per_atom": -0.369, "structure_is_from": "the Materials Project"}, {"formula": "VAl", "space_group": "P2_1/m", "share_of_atoms": 0.429, "formation_energy_eV_per_atom": -0.351, "structure_is_from": "OQMD"}, {"formula": "TaV2Al", "space_group": "Fm-3m", "share_of_atoms": 0.143, "formation_energy_eV_per_atom": -0.322, "structure_is_by_analogy": true}], "energy_above_that_mixture_meV_per_atom": 42}, "notes_on_the_results": {"notes": ["The values with spin–orbit coupling rest on a further run, with no atom moved and the spins started along c. All the others leave it out. The coupling's change in the states at the Fermi level is only rough, above all near a band's edge, since its tetrahedra aren't corrected for the bands' curvature.", "The hull is built from a list of measured and predicted phases of these elements, in the same method. Most of those were relaxed by a learned potential and then loosely by DFT, which in a few left the potential's cell as it was. Where a further search of such a phase's structure and magnetic order ended lower and lowers the hull, that result counts."]}, "run_times": {"relaxation_and_ground_state": ["The learned potential PET-OMat, first guess at the structure, which DFT may not use (7 atoms): 7 s on 4 vCPUs (Intel Xeon).", "r²SCAN single point, 13 runs: from 6 s (7 atoms, 7×7×7 k-mesh, light settings) to 19 s (14 atoms, 160 k-points, spin-polarised, light settings) on 4 vCPUs (AMD EPYC), summing to 2.5 min.", "r²SCAN single point, 3 runs (14 atoms, spin-polarised): from 11 s (432 k-points) to 15 s (180 k-points, light settings) on 16 vCPUs (AMD EPYC), summing to 38 s.", "r²SCAN relaxation, 3 runs (spin-polarised): from 8 s (7 atoms, 320 k-points, 4 steps) to 13 s (14 atoms, 160 k-points, 6 steps) on 16 vCPUs (AMD EPYC), summing to 31 s.", "r²SCAN single point with band energies (14 atoms, 432 k-points, bands at 118 k-points, spin-polarised): 17 s on 16 vCPUs (AMD EPYC).", "r²SCAN single point with density of states (14 atoms, 108 k-points, 864-point k-mesh for the density of states, spin-polarised): 14 s on 16 vCPUs (AMD EPYC).", "r²SCAN+SOC single point with density of states (14 atoms, 108 k-points, 864-point k-mesh for the density of states): 31 s on 16 vCPUs (AMD EPYC).", "Together these used 45 vCPU-minutes."]}}